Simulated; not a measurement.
{"formula": "ZrCoSb", "space_group": "F-43m", "property": "electronic permittivity and Born charges", "method": {"name": "HSE06 perturbation theory, with the ions held, on the structure from r²SCAN", "program": "dft", "known_error": "In our tests of HSE06 on 19 crystals without moments, the electronic permittivity was typically 2% from the measured one, and at worst 35% too low."}, "notes": ["The indices and the reflectance, at normal incidence, hold well below the gap and above the vibrations, and the polarisability is by Clausius and Mossotti's relation.", "The structure's stability wasn't tested in HSE06.", "The values leave out spin–orbit coupling.", "The remaining notes are on the crystal's structure and ground state.", "The gap in r²SCAN is typically 20 to 30% too narrow, by our tests."], "caution": "Some of these results are doubtful; see the notes after them.", "structure": {"cell": {"a": 6.065}, "sites": [["Zr", "4a", 0, 0, 0], ["Co", "4c", 0.25, 0.25, 0.25], ["Sb", "4b", 0.5, 0.5, 0.5]], "relaxed_in": "r²SCAN", "starting_structure": "a calculated one from the Open Quantum Materials Database"}, "values": {"electronic_permittivity": 15.8, "refractive_index": 3.97, "principal_refractive_indices": [3.969, 3.969, 3.969], "birefringence": 0.0, "reflectance_below_the_gap": 0.357, "electronic_polarisability_Å3_per_formula_unit": 11.1, "electronic_permittivity_tensor": [[15.8, 0, 0], [0, 15.8, 0], [0, 0, 15.8]], "born_charges_e": [{"site": "Zr", "mean": 3.08}, {"site": "Co", "mean": -4.83}, {"site": "Sb", "mean": 1.75}]}, "ground_state": {"method": "r²SCAN", "program": "dft", "energy_above_hull_meV_per_atom": 0, "magnetic_order": "none"}, "notes_on_the_results": {"notes": ["Where the gap without exact exchange is narrow or closed, as it is here, HSE06's electronic permittivity can be far off."]}, "run_times": {"this_property": ["HSE06 single point (3 atoms, 4×4×4 k-mesh): 5 s on 16 vCPUs (AMD EPYC).", "HSE06 DFPT permittivity and Born charges with their ground state (3 atoms, 4×4×4 k-mesh, further k-points of its own for the field's response): 19 s on 16 vCPUs (AMD EPYC).", "Together these used 6.4 vCPU-minutes."]}}